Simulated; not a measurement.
{"formula": "Ti5CSb3", "space_group": "P6_3/mcm", "property": "electric field gradients and quadrupole couplings", "method": {"name": "r²SCAN", "program": "dft", "known_error": "In our tests on 74 crystals, 83 quadrupole couplings of various elements lay typically 10% from the measured ones, and within 25% four times in five, though small ones can be far off."}, "notes": ["The gradients are for atoms at rest. Vzz is the tensor's principal value of largest size. A coupling is the size of eQVzz/h, for the isotope's tabulated quadrupole moment Q (Stone, IAEA, INDC(NDS)-0833, 2021). A site's number counts its element's sites in the structure's order.", "Spin–orbit coupling is left out, which can move the gradients at and beside Sb. In our tests it moved some heavy elements' by next to nothing, and Bi's in Bi₂Se₃ by over half."], "caution": "Some of these results are doubtful; see the notes after them.", "values": {"sites": {"Ti1": {"Vzz_1e21_V_per_m2": -3.16, "asymmetry": 0.0, "isotope": "49Ti", "quadrupole_coupling_size_MHz": 18.9, "highest_NQR_line_MHz": 4.05}, "Ti2": {"Vzz_1e21_V_per_m2": -1.09, "asymmetry": 0.58, "isotope": "49Ti", "quadrupole_coupling_size_MHz": 6.53, "highest_NQR_line_MHz": 1.35}, "C": {"Vzz_1e21_V_per_m2": -0.41, "asymmetry": 0.0}, "Sb": {"Vzz_1e21_V_per_m2": -18.2, "asymmetry": 0.76, "Vzz_axis": "at right angles to c", "isotope": "121Sb", "quadrupole_coupling_size_MHz": 239, "highest_NQR_line_MHz": 65.7}}}, "structure": {"cell": {"a": 7.97, "c": 5.507}, "sites": [["Ti", "4d", "1/3", "2/3", 0], ["Ti", "6g", 0.2116, 0, 0.25], ["C", "2b", 0, 0, 0], ["Sb", "6g", 0.5968, 0, 0.25]], "relaxed_in": "r²SCAN", "starting_structure": "a calculated one from the Alexandria database"}, "ground_state": {"method": "r²SCAN", "program": "dft", "energy_above_hull_meV_per_atom": 22, "magnetic_order": "none"}, "notes_on_the_results": {"notes": ["By Löwdin's projections, Sb's p orbital along the axis of Vzz holds 1.35 electrons, and the two across it 1.21 each on average. These counts move charge from anions to cations, so they compare only between sites with like neighbours, and to about 0.03 electron. In our tests an imbalance of under 0.2 electron followed the gradient poorly.", "At Ti1, Ti2 and C, a coarser mesh of k-points may change the gradient by up to a quarter, or by 0.04 × 10²¹ V/m² where it is small."]}, "run_times": {"this_property": ["r²SCAN single point with electric field gradients, 2 runs (18 atoms): 10 s (441 k-points) and 16 s (768 k-points) on 16 vCPUs (AMD EPYC).", "r²SCAN single point (18 atoms, 441 k-points): 15 s on 16 vCPUs (AMD EPYC).", "Together these used 11 vCPU-minutes."]}}